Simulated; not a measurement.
{"kind": "the pinning of a ferroelectric domain wall by a point defect", "material": "Hf₀.₅Zr₀.₅O₂ (ordered, in planes that alternate along c)", "phase": "the polar orthorhombic phase (Pca2₁), with its long axis a, its polar and spacer layers of oxygen stacked along b, and its polar axis c. Its non-polar parent is taken as the cubic fluorite", "condition": "on its own relaxed lattice", "wall": "180° wall on (010), with the tetragonal pattern reversed and the polar layers in register, which is locally Pbca", "domains": "B is A under the operation (a,b,−c) about a cation's site of the cubic fluorite. The tetragonal pattern is the oxygen columns' alternating shift along a.", "route": "As the wall moves, the threefold oxygens pass through the cations' plane, into the next tetrahedron along c. A layer that is half switched shears towards the monoclinic phase, and isn't counted as a form of this wall.", "defect": "Pb in place of Hf, neutral", "site": "at (0, 0, 0) of the non-polar parent's cell", "method": "Plane-wave PAW DFT at 0 K, with no applied field and no zero-point energy, in our DFT code, whose builds are named with the runs below. The main method is r²SCAN+rVV10, on whose forces the structures were relaxed. The periodic cell has 168 sites and two walls, and is 35 Å long. Its vectors are held at the clean cell's, midway through a step. The defect repeats every 7.3 Å along the wall, one to 53 Å², and every energy is for that area. One wall was put at 4 places, 5.0 Å apart. At each, the defect began on its own site, wherever the switching had carried that, and its diffusion wasn't searched. Deep in a domain the defect lies 11.3 Å or more from either wall. Each time DFT relaxed it, the learned potential PET-MAD then relaxed 11 shaken copies, and DFT tried the lowest other forms that it found, and those from the wall's other places, if any. PET-MAD also relaxed up to 10 starts each time with one nearby oxygen moved by about 1 Å. DFT tried up to three low forms from those, and any like forms from the other places, short of a hop, which lowered none of the structures. A wall's stated distance leaves out any slide or lean of under a fifth of a step. At its lowest place, the host's moves and any empty site count from a clean cell whose wall lies only about there, which can shift them by 0.1 Å or more. A climbing elastic band joins each place to the next. It began on the clean wall's path, and on another too where PET-MAD found a lower one from other orders of the moving rows. The values in r²SCAN, PBEsol, LDA and HSE06 are single points on the main method's structures, stretched to each one's own lattice, which tend to agree better than separate relaxations would. Our DFT code's energies are on a shifted 2×2×1 k-mesh, at a cutoff of 540 eV (510 in HSE06). Its search for lower electronic states was on for each of those points, which were closed shells, without spin.", "numerical_checks": "For 55 cases in AlN, GaN and ZnO, a cell of 1.5 or 2 times the area, with longer columns, changed 54 bindings by 0.012 eV on average (7% of their mean size, and 0.15 eV at most, though some under 0.04 eV rose by half or more), and one by 0.22 eV, or 46% (GaN's N vacancy with a charge of +3, which took another form in the wider cell). But the barrier through the defect, less the clean wall's, fell in 46 of the 47 that have one, on average by about 100% of its mean size, and in nine enough to change its sign. For three defects in PbTiO₃, at 2.25 times the area, those two changes were 27% and 87%. For six at HfO₂'s Pbca wall, at twice the area, they were 7% and 104%, and for a charged vacancy the second changed sign. At another of HfO₂'s (010) walls three bindings fell by 8 to 38%, most for a charged vacancy that had held the wall partway through a step. So barriers, and such bindings, hold only for the cell that is named. Other walls of fluorites, and the niobates, hadn't been compared so. In 16 cases VASP's bindings on the same structures differed by 4% on average. Three times as many shaken copies changed none of 15 defects in AlN, HfO₂ and PbTiO₃ by over 1 meV, but shakes can miss a lower form altogether. Only fluorites can have had such starts, and the method says if they did. ", "series": ["The 180° wall on (010), with the tetragonal pattern reversed and the polar layers in register, which is locally Pbca, moving so that the threefold oxygens pass through the cations' plane, into the next tetrahedron along c, in Hf₀.₅Zr₀.₅O₂ (ordered, in planes that alternate along c), on its own relaxed lattice, with a defect at (0, 0, 0) of the non-polar parent's cell, in a supercell of 168 sites, changing the defect", "The 180° wall on (010), with the tetragonal pattern reversed and the polar layers in register, which is locally Pbca, moving so that the threefold oxygens pass through the cations' plane, into the next tetrahedron along c, with Pb in place of a cation, neutral, at (0, 0, 0) of the non-polar parent's cell, in a supercell of 168 sites, changing the crystal"], "lab_check": "No measured wall energy, barrier or binding energy was found for HfO₂ or ZrO₂, so these values are unchecked. Of the first twelve 180° walls calculated in Hf₀.₅Zr₀.₅O₂, the main method's lowest is the one that is locally Pbca, which is the one that has been imaged (PMC8814215). That is a weak test, since earlier calculations agree. A preprint's line scans find more La at two of HfO₂'s walls than in the domains (arXiv:2603.15041), and our mark, set beforehand, was that La paired with a vacancy binds by over 0.05 eV at more than half of the walls. It does so at four of the six that were calculated, one of them by only 0.07 eV, and the other two give no binding, since the vacancy hops. That too is weak, as it tests only a sign, and our rule for telling a hop was settled after those runs.", "frame": "The wall lies in the xy plane, with the domain A above it and B below, and a step moves it upwards, so that B grows. From the non-polar parent, A's cations are shifted against its anions towards +x, and B's towards −x, and at a 90° wall both towards +z as well. A row is a line of atoms along x.", "meanings": "The binding energy is how far the lowest of the wall's places lies below the defect deep in the domain that it prefers. It's about zero or negative for a defect that repels the wall. The highest climb is the largest rise from any place to a later one as the wall passes, where steps beyond those calculated are taken to have the clean barrier.", "binding_energy_eV": {"r²SCAN+rVV10": 0.015, "r²SCAN": 0.016, "PBEsol": 0.015, "LDA": 0.012, "HSE06": 0.013}, "energy_deep_in_B_less_that_deep_in_A_eV": {"r²SCAN+rVV10": 0.0, "r²SCAN": -0.001, "PBEsol": 0.0, "LDA": 0.001, "HSE06": -0.002}, "clean_wall's_barrier_eV": {"r²SCAN+rVV10": 0.743, "r²SCAN": 0.774, "PBEsol": 0.729, "LDA": 0.766, "HSE06": 0.849}, "barrier_of_the_step_through_the_defect_upwards_and_downwards_eV": {"r²SCAN+rVV10": [0.826, 0.793], "r²SCAN": [0.867, 0.833], "PBEsol": [0.816, 0.785], "LDA": [0.847, 0.818], "HSE06": [0.944, 0.911]}, "highest_climb_to_pass_the_defect_upwards_and_downwards_eV": {"r²SCAN+rVV10": [0.826, 0.812], "r²SCAN": [0.867, 0.852], "PBEsol": [0.816, 0.802], "LDA": [0.847, 0.835], "HSE06": [0.944, 0.931]}, "agreement": "Every method puts the defect's binding energy to the wall within 0.02 of zero. The methods agree on the sign of the barrier of the step through the defect, as the mean of its two directions, less the clean wall's, and span 15% of the largest value. The methods agree on the sign of the highest climb to pass the defect, in the harder direction, less the clean wall's barrier, and span 15% of the largest value.", "as_the_wall_passes": {"states": ["defect deep in A", "wall 8.8 Å below the defect", "top of band 1", "wall 3.8 Å below the defect", "top of band 2", "wall 1.2 Å above the defect", "top of band 3", "wall 6.3 Å above the defect", "defect deep in B"], "energies_eV": {"r²SCAN+rVV10": [0.0, -0.001, 0.731, -0.015, 0.811, 0.018, 0.762, -0.001, 0.0], "r²SCAN": [0.0, -0.002, 0.762, -0.016, 0.851, 0.018, 0.794, -0.001, -0.001], "PBEsol": [0.0, -0.001, 0.718, -0.015, 0.801, 0.016, 0.748, -0.001, 0.0], "LDA": [0.0, 0.0, 0.756, -0.012, 0.835, 0.017, 0.785, 0.0, 0.001], "HSE06": [0.0, -0.003, 0.841, -0.015, 0.929, 0.019, 0.869, -0.002, -0.002]}}, "in_r²SCAN+rVV10": {"clean_wall_energy_mJ_per_m2": -31, "single_domain": {"lattice_Å": {"a": 5.251, "b": 5.039, "c": 5.063}, "change_of_polarisation_as_the_wall_passes_by_Berry_phases_µC_per_cm2": 134.4}, "deep_in_A": {"Pb in place of Hf": {"distances_to_the_nearest_counter_ions_Å": [2.09, 2.15, 2.18, 2.22, 2.23, 2.28, 2.34, 3.25], "Bader_charge": 2.23}, "furthest_move_of_a_host_atom": "O, by 0.14 Å"}, "deep_in_B": {"Pb in place of Hf": {"distances_to_the_nearest_counter_ions_Å": [2.09, 2.15, 2.19, 2.22, 2.23, 2.28, 2.34, 3.25], "Bader_charge": 2.23}, "furthest_move_of_a_host_atom": "O, by 0.14 Å"}, "at_the_lowest_of_the_wall's_places": {"Pb in place of Hf": {"distances_to_the_nearest_counter_ions_Å": [2.1, 2.15, 2.18, 2.23, 2.24, 2.28, 2.34, 3.28], "Bader_charge": 2.22}, "furthest_move_of_a_host_atom": "O, by 0.14 Å"}}, "from_the_last_filled_level_to_the_first_empty_one_on_the_k-mesh_deep_in_A_deep_in_B_and_at_the_lowest_place_eV": {"r²SCAN+rVV10": [3.13, 3.13, 3.07], "HSE06": [4.16, 4.16, 4.09], "with_the_walls_and_no_defect": {"r²SCAN+rVV10": 4.6, "HSE06": 5.72}}, "structure_in_r²SCAN+rVV10": {"about": "The atoms within 3.9 Å of the defect at the lowest of the wall's places, in Å from it.", "atoms": ["Pb 0.000 0.000 0.000", "O 0.718 -0.862 -1.770", "O -1.227 -1.427 1.033", "O 0.716 1.817 -0.963", "O -1.970 0.489 -0.928", "O 1.317 1.096 1.443", "O -1.252 1.250 1.436", "O 1.322 -1.608 1.063", "O -1.813 -2.133 -1.715", "O 3.232 0.481 -0.925", "Zr -2.512 2.311 0.031", "Zr 2.584 2.283 0.034", "Zr -2.505 -0.321 2.401", "Zr 2.580 -0.334 2.390", "Hf 0.049 2.639 2.378", "Hf 0.045 -2.642 2.401", "O 0.724 -0.881 3.392", "O 0.653 -3.454 -0.931", "Zr -2.493 -0.358 -2.688", "Zr 2.610 -0.344 -2.675", "Hf 0.045 -2.633 -2.685", "Hf 0.050 2.638 -2.696", "Zr -2.479 -2.968 0.034", "Zr 2.551 -2.940 0.031"]}, "run_times": ["r²SCAN+rVV10 relaxation of the unit cell in our DFT code, with starts or steps proposed by the learned potential PET-MAD, and its Berry phases (12 atoms): 55 s on 8 vCPUs (AMD EPYC).", "r²SCAN+rVV10 relaxations and elastic bands of a clean wall in our DFT code, with starts or steps proposed by the learned potential PET-MAD (84 atoms): 2,424 s on 8 vCPUs (AMD EPYC).", "r²SCAN+rVV10 single points in our DFT code, with a search for lower electronic states (84 atoms): 437 s on 8 vCPUs (AMD EPYC).", "r²SCAN+rVV10 relaxations and elastic bands of the clean wall in the defect's cell, in our DFT code, with starts or steps proposed by the learned potential PET-MAD (168 atoms): 2,375 s on 16 vCPUs (AMD EPYC).", "r²SCAN+rVV10 relaxations of the defect with the wall at one place, in our DFT code, with starts or steps proposed by the learned potential PET-MAD, 6 runs (168 atoms): 142 to 268 s each on 16 vCPUs (AMD EPYC, Intel Xeon).", "r²SCAN+rVV10 relaxations in our DFT code, where the defect's forms at the wall's places differed, from each other's: 13 s on 16 vCPUs (Intel Xeon).", "a search by the learned potential PET-MAD for forms of the defect with one anion moved far, and r²SCAN+rVV10 relaxations in our DFT code of any low ones, 6 runs: 67 to 145 s each on 16 vCPUs (AMD EPYC, Intel Xeon).", "r²SCAN+rVV10 elastic bands of one step of the wall, in our DFT code, with starts or steps proposed by the learned potential PET-MAD, 3 runs (168 atoms): 1,268 to 2,274 s each on 16 vCPUs (AMD EPYC, Intel Xeon).", "r²SCAN+rVV10 single points in our DFT code, with a search for lower electronic states, 2 runs (168 atoms): 890 to 2,269 s each on 16 vCPUs (AMD EPYC, Intel Xeon).", "r²SCAN relaxation of the unit cell in our DFT code, with starts or steps proposed by the learned potential PET-MAD, and its Berry phases (12 atoms): 61 s on 8 vCPUs (AMD EPYC).", "r²SCAN single points in our DFT code, with a search for lower electronic states, 2 runs (168 atoms): 510 to 1,355 s each on 16 vCPUs (AMD EPYC).", "PBEsol relaxation of the unit cell in our DFT code, with starts or steps proposed by the learned potential PET-MAD, and its Berry phases (12 atoms): 62 s on 8 vCPUs (AMD EPYC).", "PBEsol single points in our DFT code, with a search for lower electronic states, 2 runs (168 atoms): 117 to 369 s each on 16 vCPUs (AMD EPYC).", "LDA relaxation of the unit cell in our DFT code, with starts or steps proposed by the learned potential PET-MAD, and its Berry phases (12 atoms): 55 s on 8 vCPUs (AMD EPYC).", "LDA single points in our DFT code, with a search for lower electronic states, 2 runs (168 atoms): 130 to 610 s each on 16 vCPUs (AMD EPYC, Intel Xeon).", "HSE06 relaxation of the unit cell in our DFT code, with starts or steps proposed by the learned potential PET-MAD (12 atoms): 60 s on 8 vCPUs (AMD EPYC).", "HSE06 single points in our DFT code, with a search for lower electronic states (168 atoms): 93 s on one H200.", "HSE06 single points in our DFT code, with a search for lower electronic states (168 atoms): 10,152 s on 16 vCPUs (Intel Xeon)."]}